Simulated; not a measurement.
{"formula": "MgRuSbO6", "space_group": "P4_2nm", "property": "Bader charges", "method": {"name": "r²SCAN, with Bader's analysis of the density", "program": "our DFT code", "known_error": "In our tests on over 100 crystals, our DFT code's and VASP's mean charges of an element differed by 0.01 e in the median, and by about 0.3 e at most, in perchlorates, where our DFT code's match a calculation with all the electrons."}, "notes": ["A Bader charge is not an oxidation state: in a salt it's usually smaller, and in an alloy it also counts how the atoms share the space.", "Our own script averages the atoms' charges, and gives any maximum of the density on a bond between two like atoms of a non-metal or metalloid to those atoms.", "The values leave out spin–orbit coupling.", "The remaining notes are on the crystal's structure and ground state.", "The magnetic orders were compared without spin–orbit coupling, which is strong on Ru, and can change which is lowest.", "r²SCAN can choose the wrong magnetic order, or give one to a crystal that really has none."], "caution": "The crystal's structure or ground state is in some doubt; see the notes after the results.", "structure": {"cell": {"a": 4.647, "c": 9.152}, "sites": [["Mg", "2a", 0, 0, 0], ["Ru", "2a", 0, 0, 0.3308], ["Sb", "2a", 0, 0, 0.6684], ["O", "4c", 0.1878, 0.1878, 0.4971], ["O", "4c", 0.1969, 0.1969, 0.1738], ["O", "4c", 0.2012, 0.2012, 0.8288]], "relaxed_in": "r²SCAN", "starting_structure": "a calculated one from the Alexandria database"}, "values": {"mean_charges_e": {"Mg": 1.77, "Ru": 2.22, "Sb": 3.09, "O": -1.18}, "mean_basin_volumes_Å3": {"Mg": 4.5, "Ru": 9.8, "Sb": 9.0, "O": 12.6}}, "ground_state": {"method": "r²SCAN", "program": "our DFT code", "energy_above_hull_meV_per_atom": 40, "magnetic_order": "antiferromagnetic"}, "notes_on_the_results": {"notes": ["The remaining notes are on the crystal's structure and ground state.", "Without a U, the gap in r²SCAN of a compound with moments on an open d shell can be several times too narrow."]}, "run_times": {"this_property": ["Our DFT code, r²SCAN single point with Bader charges (36 atoms, 100 k-points, spin-polarised): 32 s on 16 vCPUs (AMD EPYC)."]}}